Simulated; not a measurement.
{"formula": "Ho2Ni2In", "space_group": "Cmmm", "property": "plasma frequency and Fermi velocity", "method": {"name": "r²SCAN", "program": "Our DFT code and BoltzTraP2 26.3.1", "known_error": "In our tests on 28 metals, its plasma frequencies missed the measured ones by 13% in the median and were mostly too high, most of all in the magnets Fe and FeSn, at 1.7 and 2.6 times the measured."}, "notes": ["BoltzTraP2 interpolated the bands from 904 irreducible k-points. The sums over the Fermi surface are at 300 K, without spin–orbit coupling. The plasma frequency is Drude's, unscreened. All electrons are taken to have one mean free path λ, which isn't calculated. Correlations that make electrons heavier are left out.", "The remaining notes are on the crystal's structure and ground state.", "Ho is calculated as trivalent, with its 4f electrons held in the core, so their moment and levels are left out. Its PAW file is pslibrary's, regenerated with an added f projector that was set by agreement with VASP."], "caution": "The crystal's structure or ground state is in some doubt; see the notes after the results.", "values": {"plasma_frequency_eV": 4.49, "rms_fermi_velocity_1e5_m_per_s": 5.54, "resistivity_times_mean_free_path_1e-16_ohm_m2": 14.2, "lowest_plasma_frequency_eV": 2.83, "highest_plasma_frequency_eV": 5.33, "resistivity_times_mean_free_path_along_best_axis_1e-16_ohm_m2": 10.1, "resistivity_times_mean_free_path_along_worst_axis_1e-16_ohm_m2": 30.9}, "structure": {"cell": {"a": 3.867, "b": 14.139, "c": 3.619}, "sites": [["Ho", "4i", 0, 0.1387, 0], ["Ni", "4j", 0, 0.3005, 0.5], ["In", "2c", 0.5, 0, 0.5]], "relaxed_in": "r²SCAN", "starting_structure": "a calculated one from the Materials Project"}, "ground_state": {"method": "r²SCAN", "program": "our DFT code", "energy_above_hull_meV_per_atom": 0, "magnetic_order_without_4f_moments": "none"}, "notes_on_the_results": {"notes": ["The plasma frequency is 5.33 eV along a, 4.92 along c and 2.83 along b, with a root mean square of 4.49.", "The resistivity times λ is 10.1 × 10⁻¹⁶ Ω m² along a, 12.5 along c and 30.9 along b, with a harmonic mean of 14.2.", "The remaining notes are on the crystal's structure and ground state.", "Learned potentials relaxed some other structures of this formula and put them higher, and DFT didn't calculate them, so one may still be lower."]}, "run_times": {"this_property": ["Our DFT code, r²SCAN single point with band energies, 4 runs (5 atoms, 448 k-points): from 13 s (bands at 138 k-points) to 23 s (bands at 320 k-points) on 4 vCPUs (AMD EPYC), summing to 70 s.", "Our DFT code, r²SCAN single point with band energies (5 atoms, 448 k-points, bands at 904 k-points): 13 s on 16 vCPUs (AMD EPYC).", "BoltzTraP2, band interpolation and Boltzmann transport, 3 runs (5 atoms, 6 bands): from 5 s (138 irreducible k-points) to 9 s (904 irreducible k-points) on 4 vCPUs (Intel Xeon), summing to 20 s.", "Together these used 9.5 vCPU-minutes."]}}